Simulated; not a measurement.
{"formula": "Ga8BiAs7", "space_group": "F-43m", "property": "surface energy and band edges", "of": {"face": "(1 1 0)", "terminations": ["Ga, with Ga2As4 at 0.10 Å beneath it as cut", "Ga4BiAs3, with Ga at 1.93 Å beneath it as cut"]}, "method": {"name": "r²SCAN on a slab, with HSE06 for the band edges that are marked so", "program": "dft", "known_error": "In our tests on ten faces, ionisation energies were on average 0.4 eV off in HSE06 and 0.8 in r²SCAN, and up to 1.1 and 1.7 too low (MgO), and seven faces' affinities 0.3 and 0.4 eV off on average, and up to 0.9 and 1.2; the surface energy is untested."}, "notes": ["The cut breaks 7.5 Ga–As (2.45 to 2.49 Å) and 1.1 Ga–Bi (2.61 Å) bonds per nm², for the two new faces together.", "The slab's two sides differ, so its energy and stress are their means, and any pair of numbers is in the order of the terminations.", "The slab is bare and stoichiometric. A learned potential (PET-OMat) chose its cut and starting positions, from which r²SCAN relaxed it, with its middle held. A reconstruction may have been missed.", "The remaining notes are on the crystal's structure and ground state.", "Without spin–orbit coupling, the gap in r²SCAN of a compound of Pb, Bi or Po can be far wider than the real one, as it is in PbTe and Bi₂Te₃.", "With spin–orbit coupling a gap in r²SCAN is usually too narrow, so it needn't be nearer the real one than the gap without."], "caution": "Some of these results are doubtful; see the notes after them.", "values": {"mean_surface_energy_J_per_m2": 0.6, "ionisation_energy_eV": [4.8, 4.7], "electron_affinity_eV": [4.58, 4.48], "ionisation_energy_hse06_eV": [4.95, 4.87], "electron_affinity_hse06_eV": [4.38, 4.3], "mean_tensile_surface_stress_averaged_over_directions_N_per_m": 0.7, "outer_atoms_move_out_from_slab_middle_A": [{"Ga": -0.39}, {"As": {"least": 0.09, "greatest": 0.23}, "Ga": {"least": -0.57, "greatest": -0.43}, "Bi": 0.65}]}, "structure": {"cell": {"a": 11.507}, "sites": [["Ga", "16e", 0.1312, 0.1312, 0.1312], ["Ga", "16e", 0.6246, 0.6246, 0.6246], ["Bi", "4a", 0, 0, 0], ["As", "4b", 0.5, 0.5, 0.5], ["As", "24g", 0.0001, 0.25, 0.25]], "relaxed_in": "r²SCAN", "starting_structure": "an ordered model of a disordered alloy, made by putting other elements into a structure from the Materials Project or the Crystallography Open Database and relaxing it with the learned potential PET-OMat", "slab": {"atoms": 80, "thickness_A": 20.3, "surface_cell": {"a": 8.14, "b": 11.51, "gamma": 90.0}}}, "ground_state": {"method": "r²SCAN", "program": "dft", "energy_above_hull_meV_per_atom": 37, "magnetic_order": "none"}, "notes_on_the_results": {"notes": ["The values leave out spin–orbit coupling, which takes the crystal's gap from 0.22 to 0.00 eV, and can move both band edges. If it inverts the bands, the real face may have states that cross the gap.", "Another cut of this face gives 0.69 J/m², as the mean of its two sides."]}, "run_times": {"this_property": ["The learned potential PET-OMat, first guess at the structure, which DFT may not use (16 atoms): 13 s on 4 vCPUs (AMD EPYC).", "The learned potential PET-OMat, screening and relaxations of candidate slabs, 5 runs (at most 128 atoms): from 93 s (1 face) to 4.1 min (7 faces) on 16 vCPUs (AMD EPYC), summing to 12 min.", "r²SCAN single point, 35 runs: from 17 s (48 atoms, 4 k-points, cell with vacuum) to 8.8 min (96 atoms, 28 k-points, cell with vacuum) on 16 vCPUs (AMD EPYC), summing to 95 min.", "r²SCAN single point, 4 runs: from 47 s (16 atoms, 108 k-points) to 86 s (32 atoms, 40 k-points) on 4 vCPUs (AMD EPYC), summing to 4.0 min.", "r²SCAN single point, 3 runs (160 atoms, cell with vacuum): from 13 min (16 k-points) to 21 min (20 k-points) on 32 vCPUs (Intel Xeon), summing to 47 min.", "r²SCAN relaxation in a fixed cell, 6 runs (cell with vacuum): from 51 s (48 atoms, 6 k-points, 4 steps) to 9.3 min (160 atoms, 4 k-points, 9 steps) on 16 vCPUs (AMD EPYC), summing to 23 min.", "r²SCAN relaxation in a fixed cell (160 atoms, 12 k-points, cell with vacuum, 2 steps): 8.2 min on 32 vCPUs (AMD EPYC).", "r²SCAN single point with band energies, 2 runs (cell with vacuum): 3.1 min (80 atoms, 12 k-points, bands at 14 k-points) and 6.9 min (96 atoms, 8 k-points, bands at 17 k-points) on 16 vCPUs (AMD EPYC).", "r²SCAN single point with band energies (16 atoms, 4×4×4 k-mesh, bands at 1 k-point): 13 s on 4 vCPUs (AMD EPYC).", "r²SCAN single point with band energies (160 atoms, 20 k-points, bands at 14 k-points, cell with vacuum): 26 min on 32 vCPUs (Intel Xeon).", "HSE06 single point (16 atoms, 4×4×4 k-mesh): 36 s on 16 vCPUs (AMD EPYC).", "HSE06 single point with band energies (16 atoms, 4×4×4 k-mesh, bands at 2 k-points): 73 s on 16 vCPUs (AMD EPYC).", "HSE06 single point, 2 runs (cell with vacuum): 44 min (48 atoms, 4 k-points) and 89 min (64 atoms, 2 k-points) on 16 vCPUs (AMD EPYC).", "Together these used 117 vCPU-hours.", "These runs were for 10 cuts of its faces together."]}}